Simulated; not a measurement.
{"formula": "Cs2K2HgSb2", "space_group": "R-3m", "property": "relaxed structure and formation energy", "method": {"name": "r²SCAN+rVV10", "program": "our DFT code"}, "notes": ["A learned potential took the relaxation's first steps, and DFT finished it. No distortion of lower symmetry was looked for, except any that an order of spins or orbitals brings, so the crystal may be unstable against one.", "The values with spin–orbit coupling rest on a further run, with no atom moved. All the others leave it out. In our tests on six compounds, our DFT code and VASP differed by 0.01 eV per atom on average in the coupling's effect on the formation energy.", "The hull is built from a list of measured and predicted phases of these elements, in the same method. Most of those were relaxed by a learned potential and then loosely by DFT, which in a few left the potential's cell as it was.", "Our list of phases has no other structure of this formula, so none was compared.", "Without spin–orbit coupling, a narrow gap in r²SCAN+rVV10 of a compound of Sb, Te, Hg or Tl can be too wide as well as too narrow."], "structure": {"cell": {"a": 6.09, "c": 31.932}, "sites": [["Cs", "6c", 0, 0, 0.2038], ["K", "6c", 0, 0, 0.3801], ["Hg", "3a", 0, 0, 0], ["Sb", "6c", 0, 0, 0.0829]], "relaxed_in": "r²SCAN+rVV10", "before_relaxation": {"source": "a calculated one from the Open Quantum Materials Database", "space_group": "R-3m", "cell": {"a": 6.244, "c": 32.134}, "sites": [["Cs", "6c", 0, 0, 0.206], ["K", "6c", 0, 0, 0.3851], ["Hg", "3a", 0, 0, 0], ["Sb", "6c", 0, 0, 0.0841]]}}, "values": {"formation_energy_eV_per_atom": -0.551, "energy_above_hull_meV_per_atom": 17, "cohesive_energy_eV_per_atom": 1.94, "band_gap_eV": 1.05, "gap_is_direct": false, "least_direct_gap_eV": 1.17, "density_g_per_cm3": 3.83, "volume_Å3_per_atom": 48.84, "magnetic_order": "none", "formation_energy_with_spin_orbit_eV_per_atom": -0.564, "band_gap_with_spin_orbit_eV": 1.0, "least_direct_gap_with_spin_orbit_eV": 1.0, "dimensions_of_bonding": 3, "is_polar": false, "nearest_neighbours_Å": {"Hg–Sb": 2.65, "K–Sb": 3.7, "Cs–Sb": 3.82}, "neighbours": {"Cs": "4 Sb (3 at 3.82 and 1 at 3.86 Å), 3 Cs at 4.24 Å and 3 K at 4.40 Å", "K": "3 Sb at 3.70 Å, 3 Hg at 3.82 Å, 3 Cs at 4.40 Å and 3 K at 4.61 Å", "Hg": "2 Sb at 2.65 Å (180° apart) and 6 K at 3.82 Å", "Sb": "1 Hg at 2.65 Å, 3 K at 3.70 Å and 4 Cs (3 at 3.82 and 1 at 3.86 Å)"}, "lowest_mixture_of_other_formulas": [{"formula": "Cs4HgSb2", "space_group": "R-3m", "share_of_atoms": 0.5, "formation_energy_eV_per_atom": -0.593, "structure_is_from": "OQMD"}, {"formula": "K4HgSb2", "space_group": "R-3m", "share_of_atoms": 0.5, "formation_energy_eV_per_atom": -0.543, "structure_is_by_analogy": true}], "energy_above_that_mixture_meV_per_atom": 17}, "notes_on_the_results": {"notes": ["The formation energy is relative to bcc Cs, bcc K, solid Hg and rhombohedral Sb.", "No moments survive from a start with parallel spins.", "The band gap is indirect, from the zone-boundary point k = (0.5, 0, 0.5) to Γ. The least direct gap lies at Γ. Here k is in the reciprocal axes of the conventional cell."], "on_the_method": {"known_error": "On compounds with a large volume per atom in our tests, it missed measured formation enthalpies by 0.06 eV per atom and volumes by 1.7% on average. Its competing phases and elements may have used any of our builds. Put on one zero, their energies agreed within 0.13 meV per atom in nine of ten, but about one magnetic run in fifty ended in another state."}}, "run_times": {"relaxation_and_ground_state": ["The learned potential PET-MAD, first guess at the structure, which DFT may not use (7 atoms): 13 s on 4 vCPUs (Intel Xeon).", "Our DFT code, r²SCAN+rVV10 single point, 2 runs (7 atoms): 9 s (25 k-points) and 20 s (32 k-points, spin-polarised) on 4 vCPUs (Intel Xeon).", "Our DFT code, r²SCAN+rVV10 relaxation (7 atoms, 64 k-points, 7 steps): 25 s on 4 vCPUs (Intel Xeon).", "Our DFT code, r²SCAN+rVV10 relaxation (7 atoms, 108 k-points, 2 steps): 4 s on 16 vCPUs (AMD EPYC).", "Our DFT code, r²SCAN+rVV10 single point with band energies, 2 runs (7 atoms, 32 k-points): 16 s (bands at 19 k-points) and 25 s (bands at 40 k-points) on 4 vCPUs (Intel Xeon).", "Our DFT code, r²SCAN+rVV10+SOC single point with band energies (7 atoms, 25 k-points, bands at 9 k-points): 5 s on 16 vCPUs (AMD EPYC).", "Together these used 9.6 vCPU-minutes."]}}